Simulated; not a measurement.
{"formula": "La2Zn5Si", "space_group": "Cmcm", "property": "plasma frequency and Fermi velocity", "method": {"name": "r²SCAN", "program": "The DFT code and BoltzTraP2 26.3.1", "known_error": "In our tests on 28 metals, its plasma frequencies missed the measured ones by 13% in the median and were mostly too high, most of all in the magnets Fe and FeSn, at 1.7 and 2.6 times the measured."}, "notes": ["BoltzTraP2 interpolated the bands from 308 irreducible k-points. The sums over the Fermi surface are at 300 K, without spin–orbit coupling. The plasma frequency is Drude's, unscreened. All electrons are taken to have one mean free path λ, which isn't calculated. Correlations that make electrons heavier are left out."], "values": {"plasma_frequency_eV": 2.73, "rms_fermi_velocity_1e5_m_per_s": 3.41, "resistivity_times_mean_free_path_1e-16_ohm_m2": 26.6, "lowest_plasma_frequency_eV": 2.18, "highest_plasma_frequency_eV": 3.16, "resistivity_times_mean_free_path_along_best_axis_1e-16_ohm_m2": 20.5, "resistivity_times_mean_free_path_along_worst_axis_1e-16_ohm_m2": 36.2}, "structure": {"cell": {"a": 4.499, "b": 16.234, "c": 8.849}, "sites": [["La", "4a", 0, 0, 0], ["La", "4c", 0, 0.2071, 0.25], ["Zn", "4c", 0, 0.4074, 0.25], ["Zn", "8f", 0, 0.1843, 0.6075], ["Zn", "8f", 0, 0.3497, 0.5201], ["Si", "4c", 0, 0.5597, 0.25]], "relaxed_in": "r²SCAN", "starting_structure": "a calculated one from the Alexandria database"}, "ground_state": {"method": "r²SCAN", "program": "dft", "energy_above_hull_meV_per_atom": 3, "magnetic_order": "none"}, "notes_on_the_results": {"notes": ["The plasma frequency is 3.16 eV along a, 2.75 along c and 2.18 along b, with a root mean square of 2.73. On their own k-mesh, these sums have 0.49 states per eV and atom at the Fermi level.", "The resistivity times λ is 20.5 × 10⁻¹⁶ Ω m² along a, 27.7 along c and 36.2 along b, with a harmonic mean of 26.6."]}, "run_times": {"this_property": ["r²SCAN single point with band energies, 5 runs (16 atoms, 160 k-points): from 11 s (bands at 64 k-points) to 52 s (bands at 320 k-points) on 16 vCPUs (AMD EPYC), summing to 2.7 min.", "BoltzTraP2, band interpolation and Boltzmann transport, 3 runs (16 atoms, 7 bands): from 3 s (64 irreducible k-points) to 3 s (308 irreducible k-points) on 4 vCPUs (AMD EPYC), summing to 9 s.", "Together these used 44 vCPU-minutes."]}}